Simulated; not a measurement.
{"formula": "MgF2", "space_group": "P4_2/mnm", "property": "the cohesive energy", "method": {"name": "diffusion Monte Carlo on cohesion, starting from the crystal as relaxed in r²SCAN", "program": "QMCPACK 4.4.0; Quantum ESPRESSO 7.5", "as_run": ["QMCPACK calculated the energy by diffusion Monte Carlo, with the nodes of LDA's orbitals, for the structure that r²SCAN relaxed, and moved no atom."], "by_quantity": ["cohesive energy: diffusion Monte Carlo"], "in_general": "Fixed-node diffusion Monte Carlo on LDA's orbitals with ccECP pseudopotentials, extrapolated from two supercells and two time steps, without vibrations or spin–orbit coupling. In our tests this set-up missed twelve simple crystals' measurements without zero-point energy (Goldzak et al., 2022) by 0.05 eV per atom on average and 0.12 at most. r²SCAN's average was 0.06. This set-up missed some compounds of Ti or later groups' metals by up to 0.8. Quantum ESPRESSO gives the crystal's orbitals and size corrections, and QMCPACK its energy. The free atoms are QMCPACK's on PySCF's orbitals, or PySCF's alone for H, Li, Be, Na and Mg. Our own scripts extrapolate the energies.", "caveats": ["The error is that of the walks' statistics and of the extrapolation from two supercells to an endless crystal, with an allowance for the fixed nodes and the pseudopotentials. That allowance, 0.06 eV per atom, mostly cancels between two forms of one formula. But a run scatters by about 0.02, or about its statistical error where that is larger, and such scatter doesn't cancel."]}, "notes": ["QMCPACK calculated the energy by diffusion Monte Carlo, with the nodes of LDA's orbitals, for the structure that r²SCAN relaxed, and moved no atom.", "The error is that of the walks' statistics and of the extrapolation from two supercells to an endless crystal, with an allowance for the fixed nodes and the pseudopotentials. That allowance, 0.06 eV per atom, mostly cancels between two forms of one formula. But a run scatters by about 0.02, or about its statistical error where that is larger, and such scatter doesn't cancel. The statistical error is a chosen aim, which longer walks would lower."], "values": {"cohesive_energy_by_diffusion_Monte_Carlo_in_eV_per_atom": 4.97, "correction_by_diffusion_Monte_Carlo_to_the_cohesive_energy_in_eV_per_atom": -0.02}, "structure": {"cell": {"a": 4.622, "c": 3.047}, "sites": [["Mg", "2a", 0, 0, 0], ["F", "4f", 0.3029, 0.3029, 0]], "relaxed_in": "r²SCAN", "starting_structure": "a measured one from the Crystallography Open Database"}, "notes_on_the_results": {"notes": ["Cohesive energy by diffusion Monte Carlo: 4.97 ± 0.09 eV per atom, from free atoms with the same pseudopotentials, without zero-point motion.", "r²SCAN itself gives 4.99 eV per atom, so the correction by diffusion Monte Carlo is −0.02 ± 0.09.", "The walks were in supercells of 12 and 48 atoms at a time step of 0.025 Ha⁻¹, and in the smaller at 0.05 too. Their cohesive energies were first corrected in LDA, by +0.007 and +0.000 eV per atom for their k-points, and by −0.540 and −0.135 for their size, after Kwee, Zhang and Krakauer (2008). The extrapolation to an endless crystal then changes the larger's by +0.054, and that to no time step by −0.085. The walks' statistics alone give an error of 0.016. In our tests this set-up bound four binary compounds of Mg or Al too weakly, by 0.05 to 0.12 eV per atom, so the cohesive energy of MgF₂ may be too low by about that much."], "on_the_method": {"caveats": ["The walks' statistics alone give an error of 0.016. In our tests this set-up bound four binary compounds of Mg or Al too weakly, by 0.05 to 0.12 eV per atom, so the cohesive energy of MgF₂ may be too low by about that much."], "uncertainty_of_the_calculation": {"cohesive energy": "0.09 eV per atom"}}}, "run_times": {"this_calculation": ["Quantum ESPRESSO, LDA ground states without and with the KZK finite-size correction (6 atoms, 96 k-points, 480 Ry cutoff): 34 s on 16 vCPUs (AMD EPYC)."]}}